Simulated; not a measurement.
{"formula": "KNbO3", "space_group": "Pm-3m", "property": "formation and cohesive energy", "units": {"formation energy": "eV per atom", "cohesive energy": "eV per atom"}, "notes": ["These energies are for 0 K, without zero-point motion, and without spin–orbit coupling unless their method names it.", "The starting structure is a calculated one from the Materials Project, with 5 atoms in the primitive cell.", "A method without structure_from relaxed the crystal itself. Its time sums all of its runs on this crystal, with any search of magnetic orders. A method with structure_from starts from that ground state, whose runs its time leaves out, and so does one with relaxed_again_from, which then relaxes the crystal by its own method. Runs on elements and free atoms, which many crystals share, are mostly left out too. Machines differ, so like runs' times can differ severalfold. K-points are counted before symmetry."], "calculated": {"the local density approximation": [{"method": "LDA", "program": "our DFT code", "notes": ["Its PAW files were made for PBE, and in tests two programs' LDA formation energies typically differed by 0.01 eV per atom, and by 0.02 in oxides."], "values": {"formation energy": -2.876}, "vCPU_hours": 0.021, "longest_run": "Our DFT code, LDA relaxation (5 atoms, 128 k-points, 4 steps): 2 s on 4 vCPUs (Intel Xeon)"}], "GGAs": [{"method": "BLYP", "program": "our DFT code", "values": {"formation energy": -2.648}, "vCPU_hours": 0.023, "longest_run": "Our DFT code, BLYP relaxation (5 atoms, 128 k-points, 5 steps): 5 s on 4 vCPUs (Intel Xeon)"}, {"method": "PBE", "program": "our DFT code", "values": {"formation energy": -2.51}, "vCPU_hours": 0.023, "longest_run": "Our DFT code, PBE relaxation (5 atoms, 128 k-points, 4 steps): 4 s on 4 vCPUs (Intel Xeon)"}, {"method": "PBEsol", "program": "our DFT code", "values": {"formation energy": -2.593}, "vCPU_hours": 0.023, "longest_run": "Our DFT code, PBEsol relaxation (5 atoms, 128 k-points, 4 steps): 4 s on 4 vCPUs (Intel Xeon)"}, {"method": "revPBE", "program": "our DFT code", "values": {"formation energy": -2.342}, "vCPU_hours": 0.024, "longest_run": "Our DFT code, revPBE relaxation (5 atoms, 128 k-points, 5 steps): 5 s on 4 vCPUs (Intel Xeon)"}, {"method": "RPBE", "program": "our DFT code", "values": {"formation energy": -2.326}, "vCPU_hours": 0.027, "longest_run": "Our DFT code, RPBE relaxation (5 atoms, 128 k-points, 5 steps): 5 s on 4 vCPUs (Intel Xeon)"}], "GGAs with dispersion forces": [{"method": "BEEF-vdW", "program": "VASP 6.6.1", "values": {"formation energy": -2.525}}, {"method": "optB86b-vdW", "program": "VASP 6.6.1", "values": {"formation energy": -2.728}}, {"method": "optB88-vdW", "program": "VASP 6.6.1", "values": {"formation energy": -2.821}}, {"method": "PBE+D3", "program": "our DFT code", "values": {"formation energy": -2.574}, "vCPU_hours": 0.024, "longest_run": "Our DFT code, PBE+D3 relaxation (5 atoms, 128 k-points, 4 steps): 4 s on 4 vCPUs (Intel Xeon)"}, {"method": "rev-vdW-DF2", "program": "VASP 6.6.1", "values": {"formation energy": -2.708}}, {"method": "revPBE+D3", "program": "our DFT code", "values": {"formation energy": -2.467}, "vCPU_hours": 0.022, "longest_run": "Our DFT code, revPBE+D3 single point (5 atoms, 128 k-points, spin-polarised): 2 s on 4 vCPUs (Intel Xeon)"}, {"method": "rVV10", "program": "VASP 6.6.1", "values": {"formation energy": -2.759}}, {"method": "vdW-DF-cx", "program": "VASP 6.6.1", "values": {"formation energy": -2.656}}, {"method": "vdW-DF2", "program": "VASP 6.6.1", "values": {"formation energy": -2.884}}, {"method": "vdW-DF3-opt2", "program": "VASP 6.6.1", "values": {"formation energy": -2.746}}], "meta-GGAs": [{"method": "LAK", "program": "VASP 6.6.1", "values": {"formation energy": -2.824}}, {"method": "MS2", "program": "VASP 6.6.1", "values": {"formation energy": -2.593}}, {"method": "revTPSS", "program": "VASP 6.6.1", "notes": ["In our tests this functional took one or more elements, which it isn't run on, to energies that seem too low by over 0.1 eV per atom. A compound could do the same."], "values": {"formation energy": -2.518}}, {"method": "r²SCAN", "program": "our DFT code", "values": {"formation energy": -2.768, "cohesive energy": 5.93}, "vCPU_hours": 0.026, "longest_run": "Our DFT code, r²SCAN single point (5 atoms, 128 k-points, spin-polarised): 3 s on 4 vCPUs (AMD EPYC)"}, {"method": "r²SCAN", "program": "VASP 6.6.1", "values": {"formation energy": -2.78, "cohesive energy": 5.91}}, {"method": "r²SCAN+D3", "program": "our DFT code", "values": {"formation energy": -2.804}, "vCPU_hours": 0.028, "longest_run": "Our DFT code, r²SCAN+D3 single point (5 atoms, 128 k-points, spin-polarised): 5 s on 4 vCPUs (Intel Xeon)"}, {"method": "r²SCAN+D4", "program": "our DFT code", "values": {"formation energy": -2.808}, "vCPU_hours": 0.026, "longest_run": "Our DFT code, r²SCAN+D4 relaxation (5 atoms, 128 k-points, 4 steps): 4 s on 4 vCPUs (Intel Xeon)"}, {"method": "r²SCAN+rVV10", "program": "our DFT code", "values": {"formation energy": -2.825, "cohesive energy": 6.07}, "vCPU_hours": 0.031, "longest_run": "Our DFT code, r²SCAN+rVV10 relaxation (5 atoms, 128 k-points, 4 steps): 6 s on 4 vCPUs (Intel Xeon)"}, {"method": "SCAN", "program": "VASP 6.6.1", "values": {"formation energy": -2.799}}], "hybrid functionals": [{"method": "B3LYP", "program": "our DFT code", "values": {"formation energy": -2.759}, "vCPU_hours": 0.12, "longest_run": "Our DFT code, B3LYP relaxation (5 atoms, 5×5×5 k-mesh, 4 steps): 17 s on 16 vCPUs (AMD EPYC)"}, {"method": "HSE06", "program": "our DFT code", "values": {"formation energy": -2.58}, "vCPU_hours": 0.11, "longest_run": "Our DFT code, HSE06 relaxation (5 atoms, 5×5×5 k-mesh, 4 steps): 15 s on 16 vCPUs (AMD EPYC)"}, {"method": "HSE06+D3", "program": "our DFT code", "values": {"formation energy": -2.646}, "vCPU_hours": 0.12, "longest_run": "Our DFT code, HSE06+D3 relaxation (5 atoms, 5×5×5 k-mesh, 4 steps): 14 s on 16 vCPUs (AMD EPYC)"}, {"method": "HSEsol", "program": "our DFT code", "values": {"formation energy": -2.668}, "vCPU_hours": 0.13, "longest_run": "Our DFT code, HSEsol relaxation (5 atoms, 5×5×5 k-mesh, 4 steps): 20 s on 16 vCPUs (Intel Xeon)"}, {"method": "PBE0", "program": "our DFT code", "values": {"formation energy": -2.603}, "vCPU_hours": 0.1, "longest_run": "Our DFT code, PBE0 relaxation (5 atoms, 5×5×5 k-mesh, 4 steps): 13 s on 16 vCPUs (AMD EPYC)"}, {"method": "r²SCAN0", "program": "our DFT code", "values": {"formation energy": -2.782}, "vCPU_hours": 0.14, "longest_run": "Our DFT code, r²SCAN0 relaxation (5 atoms, 5×5×5 k-mesh, 4 steps): 21 s on 16 vCPUs (AMD EPYC)"}, {"method": "r²SCANh", "program": "our DFT code", "values": {"formation energy": -2.772}, "vCPU_hours": 0.1, "longest_run": "Our DFT code, r²SCANh relaxation (5 atoms, 5×5×5 k-mesh, 4 steps): 13 s on 16 vCPUs (AMD EPYC)"}]}, "without_a_value": [{"methods": ["AM05 in VASP"], "why": "It ran, and gave no value of this that we count. Its report says: Elemental O couldn't be calculated in AM05, so there is no formation energy."}, {"methods": ["OFR2 in VASP"], "why": "Our set-up doesn't run it."}]}